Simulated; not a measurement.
{"formula": "MnSbF2", "space_group": "R-3m", "property": "magnetic moments under pressure", "method": {"name": "r²SCAN+U+rVV10 (U = 1.7 eV on Mn), from cells of slightly less and more volume with the shape and atoms relaxed, at 0 K", "program": "dft", "known_error": "In our tests of r²SCAN on three strongly magnetic metals, the net moment's fall with pressure was within 12% of the measured one in two of them, but three times too small in YFe₂, and in 29 crystals whose d ln m/d ln V was 1 or more, another meta-GGA found no magnetic order in half, and typically differed by a factor of two in the rest."}, "notes": ["Its molecules, chains or layers are only weakly bound to one another, so the modulus, and any slope per GPa, is rough.", "The values leave out spin–orbit coupling.", "The remaining notes are on the crystal's structure and ground state.", "r²SCAN+U+rVV10 can choose the wrong magnetic order, or give one to a crystal that really has none."], "caution": "Some of these results are doubtful; see the notes after them.", "structure": {"cell": {"a": 3.224, "c": 26.489}, "sites": [["Mn", "3a", 0, 0, 0], ["Sb", "3b", 0, 0, 0.5], ["F", "6c", 0, 0, 0.3709]], "relaxed_in": "r²SCAN+U+rVV10 (U = 1.7 eV on Mn)", "starting_structure": "a calculated one from the Alexandria database"}, "values": {"log_moment_slope_with_log_volume": -0.02, "hydrostatic_bulk_modulus_GPa": 20.1}, "ground_state": {"method": "r²SCAN+U+rVV10", "program": "dft", "energy_above_hull_meV_per_atom": 315, "magnetic_order": "ferromagnetic", "kind_of_order_is_decided_in_this_method": false}, "notes_on_the_results": {"notes": ["With 2% less and more volume (steps of 0.02 in ln V), and the shape and atoms relaxed, in the same magnetic order, the pressure changes by +0.45 and −0.35 GPa, which is a bulk modulus of 20.1 GPa. Each 1% of volume changes a by 0.08% and c by 0.84%.", "The integral of the spin density's size, which is 1.25 μB per atom, changes by +0.03% when squeezed and by −0.05% when stretched, so d ln m/d ln V is −0.02. The net moment changes by −0.002 and +0.003 μB per formula unit.", "In this method a strain lowers the structure's energy, so it is mechanically unstable, and these results are for it with its symmetry kept.", "The remaining notes are on the crystal's structure and ground state.", "The magnetic order is undecided, since the lowest states are too close to rank with confidence.", "The crystal comes out as a metal with its U, which suits insulators: a U favours moments, and an order of charges or orbitals that would open a gap can be missed."]}, "run_times": {"this_property": ["r²SCAN+U+rVV10 relaxation in a fixed cell, 5 runs (4 atoms, 2,646 k-points, spin-polarised): from 15 s (1 step) to 24 s (3 steps) on 16 vCPUs (AMD EPYC), summing to 91 s."]}}